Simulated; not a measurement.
{"formula": "K3Nd2ErO6", "space_group": "C2/m", "property": "relaxed structure and formation energy", "method": {"name": "r²SCAN", "program": "our DFT code", "known_error": "On compounds of trivalent lanthanides with 4f in the core in our tests, it missed measured volumes by 1.5% and five formation enthalpies by 0.1 eV per atom on average. Its competing phases and elements may have used any of our builds. Put on one zero, their energies agreed within 0.13 meV per atom in nine of ten, but about one magnetic run in fifty ended in another state."}, "notes": ["A learned potential took the relaxation's first steps, and DFT finished it. No distortion of lower symmetry was looked for, except any that an order of spins or orbitals brings, so the crystal may be unstable against one.", "The hull is built from a list of measured and predicted phases of these elements, in the same method. Most of those were relaxed by a learned potential and then loosely by DFT, which in a few left the potential's cell as it was.", "A label such as K1 counts that element's sites, in the structure's order.", "The formation energy is relative to bcc K, double hcp Nd, hcp Er (taken without spin, though weak 5d moments would lower that metal by about 20 meV per atom in r²SCAN with 4f frozen) and O₂ molecules.", "Our list of phases has no other structure of this formula, so none was compared.", "Nd and Er are calculated as trivalent, with their 4f electrons held in the core, so those moments and levels are left out. Their PAW files are pslibrary's, regenerated with an added f projector that was set by agreement with VASP.", "Holding 4f in the core leaves false steps in formation energy from one lanthanide to the next. In our tests against measurement, and relative to La₂O₃, the sesquioxides in plain r²SCAN are bound too weakly by 0.4 eV for each Pr, 0.25 for Nd and 0.1 for Sm, and too strongly by up to 0.1 for Tb to Er and 0.2 for Tm. Gd's and Lu's, with 4f in the valence, are 0.15 and 0.2 too weak on that scale. The steps are smaller in alloys. The energy above the hull mostly cancels these steps. A frozen 4f shell overstates the lanthanides' contraction. In our r²SCAN tests against measured cells, insulators' volumes were typically 2% too large with Pr or Nd and 1 to 2% too small with Dy to Tm, against 0.5% too large with Y, La or Lu.", "The gap in r²SCAN is usually too narrow, but the 4f levels that are left out, above all Pr's and Tb's, can really lie inside a wide gap, and make the real one narrower still."], "values": {"formation_energy_eV_per_atom": -2.906, "energy_above_hull_meV_per_atom": 9, "band_gap_eV": 4.21, "gap_is_direct": false, "least_direct_gap_eV": 4.3, "density_g_per_cm3": 5.44, "volume_Å3_per_atom": 17.01, "magnetic_order_without_4f_moments": "none", "dimensions_of_bonding": 3, "is_polar": false, "nearest_neighbours_Å": {"Er–O": 2.29, "Nd–O": 2.41, "K–O": 2.77}, "neighbours": {"K1": "6 O (4 at 2.79 and 2 at 2.88 Å) [KO₆ octahedron, angles 75 to 105°]", "K2": "6 O (2 at 2.77, 2 at 2.78 and 2 at 2.90 Å) [KO₆ octahedron, angles 76 to 103°]", "Nd": "6 O at 2.41 Å [NdO₆ octahedron, angles 79 to 98°]", "Er": "6 O at 2.29 Å [ErO₆ octahedron, angles 84 to 96°]", "O1": "1 Er at 2.29 Å, 2 Nd at 2.41 Å and 3 K (2 at 2.77 and 1 at 2.88 Å)", "O2": "1 Er at 2.29 Å, 2 Nd at 2.41 Å and 3 K (1 at 2.78, 1 at 2.79 and 1 at 2.90 Å)"}, "shortest_distances_of_other_pairs_Å": {"K–K": 3.5, "Nd–Nd": 3.55, "Nd–Er": 3.55, "K–Er": 3.71, "K–Nd": 3.73}, "lowest_mixture_of_other_formulas": [{"formula": "KNdO2", "space_group": "R-3m", "share_of_atoms": 0.667, "formation_energy_eV_per_atom": -2.833, "structure_is_from": "the Materials Project"}, {"formula": "KErO2", "space_group": "R-3m", "share_of_atoms": 0.333, "formation_energy_eV_per_atom": -3.078, "structure_is_from": "the Materials Project"}], "energy_above_that_mixture_meV_per_atom": 9}, "structure": {"cell": {"a": 6.153, "b": 10.66, "c": 6.552, "beta": 108.22}, "sites": [["K", "2a", 0, 0, 0], ["K", "4g", 0, 0.3361, 0], ["Nd", "4h", 0, 0.1668, 0.5], ["Er", "2d", 0, 0.5, 0.5], ["O", "4i", 0.2438, 0, 0.6895], ["O", "8j", 0.2229, 0.3404, 0.6902]], "relaxed_in": "r²SCAN", "before_relaxation": {"source": "a calculated one from the Alexandria database", "space_group": "C2/m", "cell": {"a": 6.199, "b": 10.739, "c": 6.621, "beta": 108.17}, "sites": [["K", "2a", 0, 0, 0], ["K", "4g", 0, 0.3358, 0], ["Nd", "4h", 0, 0.1667, 0.5], ["Er", "2d", 0, 0.5, 0.5], ["O", "4i", 0.2419, 0, 0.6881], ["O", "8j", 0.2232, 0.3397, 0.6887]]}}, "notes_on_the_results": {"notes": ["Through its 6 O, Nd shares edges with 3 Nd and 3 Er. Through its 6 O, Er shares edges with 6 Nd. That count leaves out K.", "No moments survive from a start with parallel spins.", "The band gap is indirect, from Γ to the zone-boundary point k = (0, 1, 0). The least direct gap lies at the zone-boundary point k = (0.5, 0.5, −0.5). Here k is in the reciprocal axes of the conventional cell."]}, "run_times": {"relaxation_and_ground_state": ["The learned potential PET-OMat, first guess at the structure, which DFT may not use (12 atoms): 12 s on 4 vCPUs (AMD EPYC).", "Our DFT code, r²SCAN single point, 2 runs (12 atoms): 19 s (45 k-points, spin-polarised) and 33 s (192 k-points) on 4 vCPUs (Intel Xeon).", "Our DFT code, r²SCAN relaxation (12 atoms, 45 k-points, 6 steps): 24 s on 4 vCPUs (Intel Xeon).", "Our DFT code, r²SCAN single point with band energies (12 atoms, 45 k-points, bands at 118 k-points): 10 s on 16 vCPUs (Intel Xeon).", "Our DFT code, r²SCAN single point with band energies, 2 runs (12 atoms, 45 k-points): 14 s (bands at 27 k-points) and 20 s (bands at 69 k-points) on 4 vCPUs (Intel Xeon).", "Together these used 11 vCPU-minutes."]}}